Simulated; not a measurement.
{"series": "Ions by the loss of OH from TaO(OH)ₙ, in the gas", "what_changes": "the number of OH ligands, n", "about": "These values are gathered from the members' own records, and the series may have further members that aren't given here. A pair of members is compared in the methods that have both. The methods disagree on it if two put it in opposite orders, each by more than any stated margin, and it's otherwise too close to tell if one is within that margin. Signs are counted likewise. A percentage is null where the mean size is within the margin. Agreement between methods doesn't show that they're right.", "quantities": [{"quantity": "the threshold at 0 K of dissociative attachment, with the electron on what is lost, in eV", "methods_and_checks": ["A threshold is the least energy that an electron has to bring for the parts at rest, with no barrier or resonance calculated, and a negative one means that the step gives out energy. Single points in PySCF, in a triple-zeta basis with diffuse functions (quadruple zeta for CCSD(T)), on ωB97X-D3(BJ) structures, with a shared spin–orbit shift and, unless the value is vertical, zero-point energy. A member may never have been made. Each ion has the lowest form that any start reached. Other isomers weren't searched for, and may lie lower. Thresholds of attachment aren't checked against measurements."], "members": [{"member": "e⁻ + TaO(OH) → TaO + OH⁻", "note": "In ωB97M-V, TaO(OH) is a mixture of spins (⟨S²⟩ is 0.28, against 0.00 for a pure singlet), and no energy is corrected for that.", "ωB97M-V": 3.29, "PBE0-D3(BJ)": 3.47, "r²SCAN-D4": 3.53, "B2GP-PLYP-D3(BJ)": 3.21, "CCSD(T)": 3.2}, {"member": "e⁻ + TaO(OH)2 → TaO(OH) + OH⁻", "note": "In ωB97M-V, TaO(OH) is a mixture of spins (⟨S²⟩ is 0.28, against 0.00 for a pure singlet), and no energy is corrected for that.", "ωB97M-V": 3.81, "PBE0-D3(BJ)": 3.91, "r²SCAN-D4": 3.98, "B2GP-PLYP-D3(BJ)": 3.87, "CCSD(T)": 3.69}, {"member": "e⁻ + TaO(OH)3 → TaO(OH)2 + OH⁻", "ωB97M-V": 3.78, "PBE0-D3(BJ)": 3.81, "r²SCAN-D4": 3.83, "B2GP-PLYP-D3(BJ)": 3.79, "CCSD(T)": 3.71}], "agreement": {"margin": 0.05, "all methods": {"on_each_member's_sign": {"agree": 3, "disagree": 0}, "on_each_pair's_order": {"agree": 2, "disagree": 0, "too_close_to_tell": 1}}, "PBE0-D3(BJ) against ωB97M-V": {"on_each_member's_sign": {"agree": 3, "disagree": 0}, "on_each_pair's_order": {"agree": 2, "disagree": 0, "too_close_to_tell": 1}, "mean_difference": 0.103, "mean_absolute_difference_as_percent_of_the_mean_size": 2.8, "mean_absolute_difference_in_changes_between_members_as_percent_of_their_mean_size": 28.8}, "r²SCAN-D4 against ωB97M-V": {"on_each_member's_sign": {"agree": 3, "disagree": 0}, "on_each_pair's_order": {"agree": 2, "disagree": 0, "too_close_to_tell": 1}, "mean_difference": 0.153, "mean_absolute_difference_as_percent_of_the_mean_size": 4.2, "mean_absolute_difference_in_changes_between_members_as_percent_of_their_mean_size": 36.5}, "B2GP-PLYP-D3(BJ) against ωB97M-V": {"on_each_member's_sign": {"agree": 3, "disagree": 0}, "on_each_pair's_order": {"agree": 2, "disagree": 0, "too_close_to_tell": 1}, "mean_difference": -0.00333, "mean_absolute_difference_as_percent_of_the_mean_size": 1.4, "mean_absolute_difference_in_changes_between_members_as_percent_of_their_mean_size": 26.9}, "CCSD(T) against ωB97M-V": {"on_each_member's_sign": {"agree": 3, "disagree": 0}, "on_each_pair's_order": {"agree": 2, "disagree": 0, "too_close_to_tell": 1}, "mean_difference": -0.0933, "mean_absolute_difference_as_percent_of_the_mean_size": 2.6, "mean_absolute_difference_in_changes_between_members_as_percent_of_their_mean_size": 9.6}}}, {"quantity": "the threshold at 0 K of dissociative ionisation, in eV", "methods_and_checks": ["A threshold is the least energy that an electron has to bring for the parts at rest, with no barrier or resonance calculated, and a negative one means that the step gives out energy. Single points in PySCF, in a triple-zeta basis with diffuse functions (quadruple zeta for CCSD(T)), on ωB97X-D3(BJ) structures, with a shared spin–orbit shift and, unless the value is vertical, zero-point energy. A member may never have been made. Each ion has the lowest form that any start reached. Other isomers weren't searched for, and may lie lower. The check that follows covers only the members that are marked as within it. On 16 measured thresholds of dissociative ionisation (of halomethanes, three hydrides and three carbonyls), ωB97M-V is off by a mean of 0.25 eV (2.1%), which passes the limit of 3% that was set beforehand, as do its trends."], "members": [{"member": "e⁻ + TaO(OH) → TaO⁺ + OH + 2 e⁻", "note": "In ωB97M-V, TaO(OH) is a mixture of spins (⟨S²⟩ is 0.28, against 0.00 for a pure singlet), and no energy is corrected for that.", "ωB97M-V": 13.07, "PBE0-D3(BJ)": 12.84, "r²SCAN-D4": 12.92, "B2GP-PLYP-D3(BJ)": 12.84, "CCSD(T)": 12.98}, {"member": "e⁻ + TaO(OH)2 → TaO(OH)⁺ + OH + 2 e⁻", "ωB97M-V": 13.16, "PBE0-D3(BJ)": 13.0, "r²SCAN-D4": 13.05, "B2GP-PLYP-D3(BJ)": 13.04, "CCSD(T)": 13.1}, {"member": "e⁻ + TaO(OH)3 → TaO(OH)2⁺ + OH + 2 e⁻", "ωB97M-V": 13.28, "PBE0-D3(BJ)": 13.13, "r²SCAN-D4": 13.18, "B2GP-PLYP-D3(BJ)": 13.22, "CCSD(T)": 13.26}], "agreement": {"margin": 0.05, "all methods": {"on_each_member's_sign": {"agree": 3, "disagree": 0}, "on_each_pair's_order": {"agree": 3, "disagree": 0}}, "PBE0-D3(BJ) against ωB97M-V": {"on_each_member's_sign": {"agree": 3, "disagree": 0}, "on_each_pair's_order": {"agree": 3, "disagree": 0}, "mean_difference": -0.18, "mean_absolute_difference_as_percent_of_the_mean_size": 1.4, "mean_absolute_difference_in_changes_between_members_as_percent_of_their_mean_size": 38.1}, "r²SCAN-D4 against ωB97M-V": {"on_each_member's_sign": {"agree": 3, "disagree": 0}, "on_each_pair's_order": {"agree": 3, "disagree": 0}, "mean_difference": -0.12, "mean_absolute_difference_as_percent_of_the_mean_size": 0.9, "mean_absolute_difference_in_changes_between_members_as_percent_of_their_mean_size": 23.8}, "B2GP-PLYP-D3(BJ) against ωB97M-V": {"on_each_member's_sign": {"agree": 3, "disagree": 0}, "on_each_pair's_order": {"agree": 3, "disagree": 0}, "mean_difference": -0.137, "mean_absolute_difference_as_percent_of_the_mean_size": 1.0, "mean_absolute_difference_in_changes_between_members_as_percent_of_their_mean_size": 81.0}, "CCSD(T) against ωB97M-V": {"on_each_member's_sign": {"agree": 3, "disagree": 0}, "on_each_pair's_order": {"agree": 3, "disagree": 0}, "mean_difference": -0.0567, "mean_absolute_difference_as_percent_of_the_mean_size": 0.4, "mean_absolute_difference_in_changes_between_members_as_percent_of_their_mean_size": 33.3}}}, {"quantity": "the threshold at 0 K of dissociative attachment, with the electron on what remains, in eV", "methods_and_checks": ["A threshold is the least energy that an electron has to bring for the parts at rest, with no barrier or resonance calculated, and a negative one means that the step gives out energy. Single points in PySCF, in a triple-zeta basis with diffuse functions (quadruple zeta for CCSD(T)), on ωB97X-D3(BJ) structures, with a shared spin–orbit shift and, unless the value is vertical, zero-point energy. A member may never have been made. Each ion has the lowest form that any start reached. Other isomers weren't searched for, and may lie lower. Thresholds of attachment aren't checked against measurements."], "members": [{"member": "e⁻ + TaO(OH) → TaO⁻ + OH", "note": "In ωB97M-V, TaO(OH) is a mixture of spins (⟨S²⟩ is 0.28, against 0.00 for a pure singlet), and no energy is corrected for that. Its own record has more doubts.", "ωB97M-V": 4.2, "PBE0-D3(BJ)": 4.09, "r²SCAN-D4": 4.27, "B2GP-PLYP-D3(BJ)": 4.29, "CCSD(T)": 4.12}, {"member": "e⁻ + TaO(OH)2 → TaO(OH)⁻ + OH", "ωB97M-V": 4.32, "PBE0-D3(BJ)": 4.36, "r²SCAN-D4": 4.45, "B2GP-PLYP-D3(BJ)": 4.41, "CCSD(T)": 4.27}, {"member": "e⁻ + TaO(OH)3 → TaO(OH)2⁻ + OH", "ωB97M-V": 4.34, "PBE0-D3(BJ)": 4.34, "r²SCAN-D4": 4.47, "B2GP-PLYP-D3(BJ)": 4.37, "CCSD(T)": 4.23}], "agreement": {"margin": 0.05, "all methods": {"on_each_member's_sign": {"agree": 3, "disagree": 0}, "on_each_pair's_order": {"agree": 2, "disagree": 0, "too_close_to_tell": 1}}, "PBE0-D3(BJ) against ωB97M-V": {"on_each_member's_sign": {"agree": 3, "disagree": 0}, "on_each_pair's_order": {"agree": 2, "disagree": 0, "too_close_to_tell": 1}, "mean_difference": -0.0233, "mean_absolute_difference_as_percent_of_the_mean_size": 1.2, "mean_absolute_difference_in_changes_between_members_as_percent_of_their_mean_size": 107.1}, "r²SCAN-D4 against ωB97M-V": {"on_each_member's_sign": {"agree": 3, "disagree": 0}, "on_each_pair's_order": {"agree": 2, "disagree": 0, "too_close_to_tell": 1}, "mean_difference": 0.11, "mean_absolute_difference_as_percent_of_the_mean_size": 2.6, "mean_absolute_difference_in_changes_between_members_as_percent_of_their_mean_size": 42.9}, "B2GP-PLYP-D3(BJ) against ωB97M-V": {"on_each_member's_sign": {"agree": 3, "disagree": 0}, "on_each_pair's_order": {"agree": 2, "disagree": 0, "too_close_to_tell": 1}, "mean_difference": 0.07, "mean_absolute_difference_as_percent_of_the_mean_size": 1.6, "mean_absolute_difference_in_changes_between_members_as_percent_of_their_mean_size": 42.9}, "CCSD(T) against ωB97M-V": {"on_each_member's_sign": {"agree": 3, "disagree": 0}, "on_each_pair's_order": {"agree": 2, "disagree": 0, "too_close_to_tell": 1}, "mean_difference": -0.08, "mean_absolute_difference_as_percent_of_the_mean_size": 1.9, "mean_absolute_difference_in_changes_between_members_as_percent_of_their_mean_size": 42.9}}}]}